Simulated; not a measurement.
{"formula": "Ti2Ni3Sn2", "space_group": "R3m", "property": "band gap", "method": {"name": "HSE06, without phonons or spin–orbit coupling", "program": "dft", "known_error": "In our tests HSE06 closed several narrow gaps, of up to 0.3 eV, and an optical one of 0.75 eV. A zero can also be false where the real crystal has a lower symmetry."}, "structure": {"cell": {"a": 4.239, "c": 20.736}, "sites": [["Ti", "3a", 0, 0, 0], ["Ti", "3a", 0, 0, 0.4948], ["Ni", "3a", 0, 0, 0.1229], ["Ni", "3a", 0, 0, 0.6223], ["Ni", "3a", 0, 0, 0.873], ["Sn", "3a", 0, 0, 0.2508], ["Sn", "3a", 0, 0, 0.7452]], "relaxed_in": "r²SCAN", "starting_structure": "a guess, made by putting other elements into another crystal's structure, and relaxing or resizing it with learned potentials"}, "values": {"band_gap_eV": 0.0, "band_gap_with_spin_orbit_eV": null}, "ground_state": {"method": "r²SCAN", "program": "dft", "energy_above_hull_meV_per_atom": 68, "band_gap_eV": 0.0, "band_gap_with_spin_orbit_eV": 0.0, "magnetic_order": "none"}, "notes_on_the_results": {"notes": ["HSE06 with spin–orbit coupling wasn't run, since so plain a metal would have no gap with it either."]}, "run_times": {"this_property": ["HSE06 single point with band energies (7 atoms, 196 k-points, bands at 7 k-points): 41 s on 16 vCPUs (AMD EPYC)."]}}